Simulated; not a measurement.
{"material": "amorphous SiO₂/largely crystalline HfO₂ with an oxide layer of 75% Cs and 25% Pb", "family": "dipole layers between amorphous silica and largely crystalline hafnia", "design": {"dopant": "Cs", "codopant": "Pb", "share": 25}, "added_cations_1e14_per_cm2": {"Cs": 5.44, "Pb": 1.81}, "method": "Learned potentials made this structure. NEP89 quenched the two films, and PET-MAD relaxed them, and then, with every mass set to 25 u, melted the middle of the stack at 5000 K, held it at 3200 K for 4.5 ps, cooled it to 1400 K in 9 ps and then to 100 K, and relaxed it. r²SCAN at 500 eV (PAW, Γ point, dipole correction) then relaxed it for up to 12 steps, towards 0.12 eV/Å. Atoms tagged 0 stayed where the potentials put them, and those tagged 2 moved as one body. The undoped stacks' and crystalline oxides' values were calculated beforehand in the DFT code, with the same PAW files. A threshold shift is the vacuum step of a blank, which is the same stack with a layer of HfO₂, less this stack's.", "check_against_measurements": "This method missed its check: for six elements, differences between mean shifts were 0.32 V off, where 0.25 was allowed and predicting no change gives 0.44. That supports a large change's direction, and not its size. The other quantities are unchecked. No measured shift was compared for Cs. No measured shift was compared for Pb.", "limits": "There is no silicon channel, gate metal or fixed charge, and the layer was put at the interface by hand. The potentials have no explicit long-range electrostatics. PET-MAD's energies favour large dipoles more than r²SCAN's do, so it probably exaggerates differences between layers. The slab's free faces can set its gap. The melt's height is fixed by an assumed volume for each oxide, which the added thickness mostly repeats.", "note": "This is one small glass. Its step scatters from glass to glass by 0.6 to 1.2 V, depending on the layer, so only the mean of many is a prediction. A state's shares are as the DFT code divides it among the atoms, and another division would give other shares.", "zero_of_the_shifts": "The blank only adds HfO₂ to HfO₂, which should shift nothing, yet its vacuum step lies 0.26 ± 0.05 V from that of the stack with no layer, for an unknown cause. So the zero of these shifts is unsure by about that much, and those from the blank were mostly more negative than the measured ones.", "threshold_shift_of_all_cells_V": {"mean": -2.036, "standard_error": 0.105, "cells": 127, "mean_from_the_stack_with_no_layer": -1.767}, "r2SCAN": {"vacuum_step_hafnia_less_silica_eV": 1.464, "slab_gap_eV": 2.694, "highest_filled_state_shares": {"O": 0.95, "Si": 0.0, "Hf": 0.05, "Pb": 0.0, "Cs": 0.0}, "lowest_empty_state_shares": {"O": 0.7, "Si": 0.21, "Hf": 0.0, "Pb": 0.01, "Cs": 0.08}, "threshold_shift_V": -3.388, "largest_force_left_eV_per_angstrom": 0.73, "dopants": {"Cs": {"effective_coordination_number": 5.68, "oxygen_bond_angstrom": 3.065, "share_of_its_oxygens_on_Si": 0.34, "share_of_its_oxygens_on_Hf": 0.66}, "Pb": {"effective_coordination_number": 2.84, "oxygen_bond_angstrom": 2.307, "share_of_its_oxygens_on_Si": 0.0, "share_of_its_oxygens_on_Hf": 1.0}}, "Si_O_Si_bridges": 47, "oxygens_on_one_Si": 2, "O_O_bonds": 0}, "structure_from_the_learned_potentials": {"cell_angstrom": [10.5, 10.5, 30.0], "elements": "O O O O O Si O Si O O O O Si O Si O Si O Si O O O O Si O Si Si Si O Si O O O Si O Si Si O Si Si O O Si O O Si O Si O O O O O O O Si Si O O O O Si O O O O O O Si O O Si O O O O Hf O Hf Hf Hf Hf O O O O O O O Hf O O O O O O Hf O Hf Hf O O O O O O Hf O O O O Hf O Hf O O O Hf O Hf O O O O Hf O O O O O Hf Hf Hf O O Hf Hf O O Hf O Hf Hf Hf O Pb O Cs Cs O O Cs Pb O Cs Cs Cs", "tags": "1110100010101001100111111110100100011111110100100011001110100000010000101121112222212122212111212212111121221121212122222211221222121111121121121111111111111", "positions_angstrom": [[4.228, 1.719, 10.233], [2.571, 7.79, 9.841], [5.805, 5.66, 11.363], [7.817, 4.798, 7.857], [0.002, 4.18, 12.002], [1.522, 1.25, 6.106], [5.402, 3.393, 7.6], [4.64, 0.647, 6.237], [6.011, 10.286, 12.677], [2.52, 8.545, 5.286], [4.109, 4.626, 9.654], [1.077, 5.396, 6.587], [4.511, 0.381, 9.319], [9.558, 6.74, 7.818], [8.636, 4.002, 6.701], [9.538, 0.935, 9.206], [2.938, 7.774, 11.434], [3.071, 0.876, 5.992], [10.462, 2.067, 8.46], [4.104, 8.834, 11.815], [10.488, 6.868, 11.33], [7.517, 6.678, 9.592], [3.746, 0.918, 12.727], [9.738, 5.473, 11.372], [10.043, 1.592, 11.657], [0.127, 8.299, 12.161], [4.442, 9.914, 13.057], [1.106, 8.886, 6.004], [8.244, 5.759, 11.992], [4.436, 5.568, 5.605], [0.708, 10.421, 5.543], [0.619, 2.938, 9.66], [4.964, 9.688, 5.604], [10.241, 6.297, 6.399], [1.336, 2.779, 5.501], [6.64, 9.703, 11.319], [4.32, 5.043, 11.208], [8.009, 0.025, 11.078], [3.6, 2.141, 11.685], [9.548, 0.312, 10.734], [3.308, 6.187, 11.725], [9.472, 4.976, 9.847], [2.011, 4.146, 6.133], [10.427, 9.504, 11.013], [1.316, 8.785, 7.63], [4.153, 4.334, 8.085], [2.02, 2.494, 11.773], [5.995, 3.208, 6.076], [0.04, 7.7, 5.621], [4.352, 5.691, 7.226], [1.748, 8.25, 12.418], [9.8, 8.423, 13.474], [7.597, 3.036, 5.97], [9.241, 5.176, 5.731], [3.058, 10.194, 9.216], [0.542, 2.823, 11.256], [7.096, 6.594, 11.153], [9.753, 3.099, 7.442], [6.92, 8.124, 11.571], [5.626, 4.54, 5.211], [3.855, 8.33, 7.525], [4.02, 8.399, 5.895], [4.667, 7.1, 5.159], [5.421, 1.825, 5.472], [1.115, 1.322, 7.651], [5.724, 10.056, 10.014], [2.792, 3.655, 7.486], [5.012, 0.698, 7.822], [2.661, 8.774, 8.547], [3.067, 4.83, 5.091], [4.298, 3.606, 12.011], [8.626, 5.834, 8.787], [2.31, 0.37, 21.264], [5.848, 7.825, 17.889], [2.25, 2.048, 24.908], [5.645, 3.328, 20.901], [4.125, 9.862, 20.73], [3.857, 2.787, 19.143], [7.499, 8.446, 24.481], [2.248, 5.859, 23.386], [0.499, 8.447, 24.483], [0.5, 3.195, 24.483], [7.5, 6.973, 23.093], [1.01, 5.306, 18.909], [0.498, 9.697, 22.898], [7.618, 3.22, 19.342], [0.5, 1.724, 23.093], [5.75, 7.301, 24.907], [0.5, 4.447, 22.9], [5.093, 7.039, 19.624], [9.247, 9.74, 24.854], [1.605, 2.936, 17.087], [2.267, 5.648, 21.337], [5.99, 2.698, 17.391], [9.248, 2.048, 24.907], [8.357, 8.392, 19.449], [4.0, 8.446, 24.484], [7.498, 1.723, 23.093], [2.665, 1.496, 18.102], [5.748, 5.859, 23.385], [4.352, 0.351, 18.942], [10.272, 3.033, 19.637], [3.957, 5.464, 19.266], [6.797, 5.662, 19.01], [2.249, 7.299, 24.909], [7.11, 0.411, 19.035], [5.748, 0.61, 23.382], [9.249, 7.299, 24.908], [5.85, 8.622, 20.759], [9.321, 0.495, 21.187], [3.997, 4.445, 22.902], [5.854, 1.995, 19.333], [7.498, 9.696, 22.897], [7.85, 7.154, 17.967], [3.997, 9.696, 22.9], [5.708, 5.86, 21.3], [2.246, 9.741, 24.857], [2.248, 0.61, 23.384], [0.499, 6.974, 23.094], [9.249, 0.611, 23.382], [5.749, 2.05, 24.908], [5.748, 4.491, 24.859], [5.78, 0.605, 21.244], [9.207, 5.421, 21.2], [7.499, 3.195, 24.483], [3.999, 1.723, 23.094], [1.901, 3.068, 20.956], [3.999, 6.972, 23.097], [7.497, 4.446, 22.9], [2.246, 4.49, 24.86], [7.282, 4.631, 20.728], [9.249, 5.86, 23.384], [7.496, 9.826, 20.615], [8.529, 8.109, 16.356], [4.167, 9.326, 14.468], [0.023, 3.923, 17.866], [3.752, 4.159, 20.708], [9.248, 4.489, 24.856], [3.494, 8.267, 19.779], [7.469, 4.081, 17.405], [5.749, 9.741, 24.856], [0.607, 4.681, 20.741], [0.612, 1.409, 20.671], [3.999, 3.195, 24.484], [9.046, 3.135, 16.683], [7.569, 7.178, 14.719], [1.068, 0.651, 18.919], [1.202, 1.464, 14.615], [0.691, 8.159, 20.235], [6.954, 5.613, 16.18], [9.106, 5.486, 17.852], [9.114, 0.313, 17.209], [5.167, 10.005, 16.85], [3.052, 0.366, 16.575], [3.958, 4.805, 16.599], [7.076, 2.857, 10.252], [1.551, 8.189, 15.764]]}, "structure_after_r2SCAN": {"cell_angstrom": [10.5, 10.5, 30.0], "elements": "O O O O O Si O Si O O O O Si O Si O Si O Si O O O O Si O Si Si Si O Si O O O Si O Si Si O Si Si O O Si O O Si O Si O O O O O O O Si Si O O O O Si O O O O O O Si O O Si O O O O Hf O Hf Hf Hf Hf O O O O O O O Hf O O O O O O Hf O Hf Hf O O O O O O Hf O O O O Hf O Hf O O O Hf O Hf O O O O Hf O O O O O Hf Hf Hf O O Hf Hf O O Hf O Hf Hf Hf O Pb O Cs Cs O O Cs Pb O Cs Cs Cs", "tags": "1110100010101001100111111110100100011111110100100011001110100000010000101121112222212122212111212212111121221121212122222211221222121111121121121111111111111", "positions_angstrom": [[4.236, 1.734, 10.258], [2.653, 7.847, 9.879], [5.832, 5.614, 11.29], [7.817, 4.798, 7.857], [-0.165, 4.027, 11.999], [1.522, 1.25, 6.106], [5.402, 3.393, 7.6], [4.64, 0.647, 6.237], [6.05, 10.473, 12.525], [2.52, 8.545, 5.286], [4.004, 4.682, 9.639], [1.077, 5.396, 6.587], [4.489, 0.408, 9.313], [9.558, 6.74, 7.818], [8.636, 4.002, 6.701], [9.527, 0.908, 9.112], [2.933, 7.881, 11.503], [3.071, 0.876, 5.992], [10.462, 2.067, 8.46], [4.052, 8.95, 12.006], [10.593, 6.73, 11.37], [7.586, 6.749, 9.611], [3.8, 1.074, 12.794], [9.72, 5.417, 11.365], [10.061, 1.414, 11.583], [0.05, 8.29, 12.002], [4.524, 10.111, 13.138], [1.106, 8.886, 6.004], [8.24, 5.768, 11.985], [4.436, 5.568, 5.605], [0.708, 10.421, 5.543], [0.616, 2.909, 9.668], [4.964, 9.688, 5.604], [10.241, 6.297, 6.399], [1.336, 2.779, 5.501], [6.603, 9.676, 11.229], [4.3, 5.111, 11.173], [8.0, -0.092, 10.92], [3.567, 2.204, 11.682], [9.539, 0.186, 10.582], [3.37, 6.295, 11.764], [9.457, 4.952, 9.836], [2.011, 4.146, 6.133], [10.418, 9.35, 10.693], [1.316, 8.785, 7.63], [4.153, 4.334, 8.085], [1.981, 2.513, 11.781], [5.995, 3.208, 6.076], [0.04, 7.7, 5.621], [4.352, 5.691, 7.226], [1.652, 8.34, 12.361], [9.476, 8.55, 13.077], [7.597, 3.036, 5.97], [9.241, 5.176, 5.731], [3.026, 10.236, 9.161], [0.492, 2.706, 11.251], [7.096, 6.607, 11.149], [9.753, 3.099, 7.442], [6.759, 8.103, 11.599], [5.626, 4.54, 5.211], [3.855, 8.33, 7.525], [4.02, 8.399, 5.895], [4.667, 7.1, 5.159], [5.421, 1.825, 5.472], [1.115, 1.322, 7.651], [5.628, 9.953, 9.959], [2.792, 3.655, 7.486], [5.012, 0.698, 7.822], [2.661, 8.774, 8.547], [3.067, 4.83, 5.091], [4.218, 3.692, 12.006], [8.626, 5.834, 8.787], [2.194, 2.548, 21.54], [5.673, 10.026, 18.272], [2.118, 4.236, 25.196], [5.495, 5.52, 21.214], [3.992, 12.033, 21.048], [3.762, 4.938, 19.441], [7.367, 10.633, 24.769], [2.116, 8.047, 23.674], [0.367, 10.634, 24.772], [0.368, 5.383, 24.771], [7.368, 9.16, 23.381], [0.813, 7.538, 19.201], [0.366, 11.885, 23.187], [7.471, 5.356, 19.681], [0.368, 3.912, 23.381], [5.618, 9.488, 25.195], [0.368, 6.635, 23.189], [4.97, 9.173, 19.992], [9.115, 11.927, 25.142], [1.488, 5.156, 17.391], [2.127, 7.826, 21.608], [5.878, 4.764, 17.701], [9.116, 4.236, 25.195], [8.243, 10.587, 19.675], [3.868, 10.633, 24.772], [7.366, 3.91, 23.381], [2.602, 3.673, 18.316], [5.616, 8.047, 23.673], [4.224, 2.466, 19.205], [10.157, 5.219, 19.904], [3.826, 7.635, 19.509], [6.693, 7.859, 19.329], [2.117, 9.486, 25.197], [6.908, 2.481, 19.206], [5.616, 2.798, 23.671], [9.117, 9.486, 25.197], [5.731, 10.805, 21.065], [9.192, 2.665, 21.422], [3.865, 6.633, 23.19], [5.7, 4.169, 19.684], [7.366, 11.884, 23.185], [7.695, 9.321, 18.22], [3.865, 11.883, 23.188], [5.567, 8.023, 21.597], [2.114, 11.928, 25.145], [2.116, 2.798, 23.672], [0.367, 9.161, 23.382], [9.117, 2.798, 23.67], [5.617, 4.237, 25.196], [5.616, 6.679, 25.147], [5.678, 2.799, 21.483], [9.071, 7.607, 21.478], [7.367, 5.382, 24.772], [3.867, 3.911, 23.382], [1.778, 5.244, 21.235], [3.867, 9.16, 23.385], [7.365, 6.634, 23.188], [2.114, 6.678, 25.148], [7.155, 6.8, 21.043], [9.117, 8.047, 23.672], [7.378, 11.995, 20.893], [7.911, 10.317, 16.521], [4.549, 9.666, 14.641], [-0.105, 6.129, 18.139], [3.604, 6.345, 20.999], [9.116, 6.676, 25.145], [3.34, 10.411, 20.15], [7.331, 6.16, 17.72], [5.617, 11.928, 25.144], [0.464, 6.862, 21.038], [0.517, 3.586, 20.924], [3.867, 5.382, 24.773], [8.924, 5.222, 17.014], [7.256, 8.939, 14.896], [1.014, 2.803, 19.165], [1.347, 3.821, 14.882], [0.474, 10.376, 20.72], [6.627, 7.528, 16.464], [8.943, 7.676, 17.997], [9.178, 2.385, 17.481], [5.501, 12.181, 17.432], [3.012, 2.68, 16.734], [3.871, 6.905, 16.725], [7.216, 2.814, 12.468], [2.387, 10.231, 17.491]]}, "run_times": ["melt and quench of 2 cells with the learned potential PET-MAD, 64 runs (157 atoms): 2,016 to 4,639 s each on 4 vCPUs (AMD EPYC, Intel Xeon).", "r²SCAN relaxation, 127 runs (157 atoms): 111 to 1,214 s each on 16 vCPUs (AMD EPYC, Intel Xeon).", "HSE06 single point, 4 runs (157 atoms): 427 to 659 s each on 16 vCPUs (AMD EPYC)."]}